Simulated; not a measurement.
{"material": "Mo₀.₂₅W₀.₇₅Te₂ on WTeSe", "family": "stacked monolayers of transition-metal dichalcogenides", "design": {"first": "WTeSe", "second": "Mo0.25W0.75Te2"}, "what": "The band offsets of one monolayer on another. The barrier for an electron is the second sheet's conduction edge less the first's, and for a hole the first's valence edge less the second's. Where a sheet's two faces are of different elements, the one named last faces the other sheet. A polar sheet's free structure may be given either way up. No sheet's stability was tested. Structures are Cartesian, in Å.", "method": "Each free sheet is relaxed in r²SCAN+rVV10 within its structure type, after a rough relaxation in PBEsol. Its band edges against the vacuum are HSE06's, with r²SCAN's shift by spin–orbit coupling. A slightly strained common cell, relaxed in r²SCAN+rVV10, adds the dipole that joining makes. It stands for a twisted or incommensurate stack, on which the spacing and binding depend. The sheets' mixing of states and screening of each other are left out, as are excitons, and an alloy is one ordered cell. All is in VASP, without spin polarisation.", "check_against_measurements": {"summary": "Five measured barriers for electrons, all between dichalcogenides of Mo, W or Pt, were missed by 0.07 eV on average, and the difference between two that share a sheet by 0.13 eV, against 0.29 for predicting no change. Three are differences of excitons' energies that neglect their binding, so are probably too small (Baranowski 2017, Catanzaro 2023, Zhao 2024), one is converted from a valence offset (Li 2021, with Goryca 2019's gaps), and the only one from tunnelling spectra was missed by 0.26 eV (Zhang 2025). No polar sheet, no sheet of Zr, Hf or Pd, and no gap or binding energy was checked.", "properties": {"barrier for electrons": {"bar": "missed, with only five measured junctions and four independent changes, where it asks for six of each (their error in a change was 0.13 eV, against 0.29 for predicting none)", "least_change_taken_as_resolved": "0.3 eV"}}, "failed": {"barrier for holes": "an error in a change of 1.12 eV, against a bar of 0.35 and 1.07 for predicting no change, mostly through three doubtful measurements among nine"}}, "warnings": ["The telluride alloy is in its prismatic form. Grown crystals with over about 8% of W are distorted semimetals instead (Rhodes et al., arXiv:1610.02480)."], "caution": "Some of these results are doubtful; see the notes after them.", "first": {"name": "WTeSe", "formula": "WTeSe", "structure_type": "trigonal prisms, like MoS₂", "edges_against_the_facing_vacuum_eV": {"r2SCAN": {"valence": -5.487, "conduction": -4.011}, "HSE06": {"valence": -5.675, "conduction": -3.876}, "HSE06_with_spin_orbit_shift": {"valence": -5.42, "conduction": -3.926}}, "edges_in_this_cell's_zone": ["K", "K"], "gap_eV": 1.493, "least_direct_gap_eV": 1.493, "vacuum_rise_from_far_to_facing_side_eV": 0.772, "before_relaxing": {"symbols": ["Se", "W", "Te"], "cell": [[3.3667, 0.0, 0.0], [-1.68335, 2.915648, 0.0], [0.0, 0.0, 17.626594]], "positions": [[-0.0, 1.943765, 7.0], [0.0, 0.0, 8.681272], [-0.0, 1.943765, 10.626594]]}, "relaxed": {"symbols": ["Se", "W", "Te"], "cell": [[3.420132, 0.0, 0.0], [-1.710066, 2.961921, 0.0], [0.0, 0.0, 17.471381]], "positions": [[-0.0, 1.974614, 7.0], [-0.0, 0.0, 8.614194], [-0.0, 1.974614, 10.471381]]}}, "second": {"name": "Mo0.25W0.75Te2", "formula": "MoW3Te8", "structure_type": "trigonal prisms, with the metals ordered in a 2×2 cell", "edges_against_the_facing_vacuum_eV": {"r2SCAN": {"valence": -4.885, "conduction": -3.723}, "HSE06": {"valence": -5.062, "conduction": -3.582}, "HSE06_with_spin_orbit_shift": {"valence": -4.825, "conduction": -3.601}}, "edges_in_this_cell's_zone": ["K", "K"], "gap_eV": 1.223, "least_direct_gap_eV": 1.223, "vacuum_rise_from_far_to_facing_side_eV": -0.0, "before_relaxing": {"symbols": ["Te", "Mo", "Te", "Te", "W", "Te", "Te", "W", "Te", "Te", "W", "Te"], "cell": [[7.1788, 0.0, 0.0], [-3.5894, 6.217023, 0.0], [0.0, 0.0, 17.58497]], "positions": [[0.0, 2.072341, 7.0], [0.0, 0.0, 8.792485], [0.0, 2.072341, 10.58497], [-1.7947, 5.180853, 7.0], [-1.7947, 3.108512, 8.792485], [-1.7947, 5.180853, 10.58497], [3.5894, 2.072341, 7.0], [3.5894, 0.0, 8.792485], [3.5894, 2.072341, 10.58497], [1.7947, 5.180853, 7.0], [1.7947, 3.108512, 8.792485], [1.7947, 5.180853, 10.58497]]}, "relaxed": {"symbols": ["Te", "Mo", "Te", "Te", "W", "Te", "Te", "W", "Te", "Te", "W", "Te"], "cell": [[7.085691, 0.0, 0.0], [-3.542846, 6.136389, 0.0], [0.0, 0.0, 17.596653]], "positions": [[-0.0, 2.044153, 7.0], [-0.0, 0.0, 8.798326], [-0.0, 2.044153, 10.596653], [-1.772557, 5.114312, 7.0], [-1.767593, 3.070406, 8.798326], [-1.772557, 5.114312, 10.596653], [3.542846, 2.045463, 7.002985], [-0.0, 6.131966, 8.798326], [3.542846, 2.045463, 10.593668], [1.772557, 5.114312, 7.0], [1.767593, 3.070406, 8.798326], [1.772557, 5.114312, 10.596653]]}}, "alignment": "type II, with electrons in WTeSe and holes in Mo₀.₂₅W₀.₇₅Te₂, 0.97 eV apart", "barriers_from_first_into_second_eV": {"electron": 0.256, "hole": -0.526}, "stack": {"principal_strains": [[-0.0024, -0.0024], [0.0024, 0.0024]], "spacing_A": 3.693, "rigid_binding_meV_per_A2": 17.49, "rise_of_second_sheet_by_the_dipole_eV": -0.069, "before_relaxing": {"symbols": ["Se", "W", "Te", "Se", "W", "Te", "Se", "W", "Te", "Se", "W", "Te", "Se", "W", "Te", "Se", "W", "Te", "Se", "W", "Te", "Se", "W", "Te", "Se", "W", "Te", "Se", "W", "Te", "Se", "W", "Te", "Se", "W", "Te", "Se", "W", "Te", "Te", "Mo", "Te", "Te", "W", "Te", "Te", "W", "Te", "Te", "W", "Te", "Te", "Mo", "Te", "Te", "W", "Te", "Te", "W", "Te", "Te", "W", "Te", "Te", "Mo", "Te", "Te", "W", "Te", "Te", "W", "Te", "Te", "W", "Te"], "cell": [[12.302154, 0.0, 0.0], [-6.151076, 10.653978, 0.0], [0.0, 0.0, 24.497034]], "positions": [[-1.892639, 7.64901, 10.471381], [-3.785278, 8.195368, 8.857187], [-1.892639, 7.64901, 7.0], [1.41948, 8.468547, 10.471381], [-0.473159, 9.014905, 8.857187], [1.41948, 8.468547, 7.0], [4.731598, 9.288084, 10.471381], [2.838959, 9.834442, 8.857187], [4.731598, 9.288084, 7.0], [0.47316, 5.1904, 10.471381], [-1.419479, 5.736758, 8.857187], [0.47316, 5.1904, 7.0], [3.785278, 6.009937, 10.471381], [1.892639, 6.556294, 8.857187], [3.785278, 6.009937, 7.0], [7.097397, 6.829473, 10.471381], [5.204758, 7.375831, 8.857187], [7.097397, 6.829473, 7.0], [2.838959, 2.731789, 10.471381], [0.94632, 3.278147, 8.857187], [2.838959, 2.731789, 7.0], [6.151077, 3.551326, 10.471381], [4.258438, 4.097684, 8.857187], [6.151077, 3.551326, 7.0], [9.463195, 4.370863, 10.471381], [7.570556, 4.917221, 8.857187], [9.463195, 4.370863, 7.0], [-4.258437, 10.107621, 10.471381], [0.0, 0.0, 8.857187], [-4.258437, 10.107621, 7.0], [5.204757, 0.273179, 10.471381], [3.312118, 0.819537, 8.857187], [5.204757, 0.273179, 7.0], [8.516876, 1.092716, 10.471381], [6.624237, 1.639074, 8.857187], [8.516876, 1.092716, 7.0], [-0.47316, 1.912253, 10.471381], [9.936355, 2.45861, 8.857187], [-0.47316, 1.912253, 7.0], [5.436554, 1.9468, 17.497034], [6.461077, 3.721326, 15.698708], [5.436554, 1.9468, 13.900381], [-0.714523, 9.047179, 17.497034], [6.456644, 0.17, 15.698708], [-0.714523, 9.047179, 13.900381], [2.360358, 3.721326, 17.494049], [-2.763322, 9.052155, 15.698708], [2.360358, 3.721326, 13.903366], [2.359046, 0.170001, 17.497034], [3.387754, 1.941824, 15.698708], [2.359046, 0.170001, 13.900381], [-0.714523, 5.498127, 17.497034], [0.31, 7.272652, 15.698708], [-0.714523, 5.498127, 13.900381], [-0.714523, 1.944527, 17.497034], [0.305567, 3.721326, 15.698708], [-0.714523, 1.944527, 13.900381], [-3.790718, 7.272653, 17.494049], [9.538832, 1.949503, 15.698708], [-3.790718, 7.272653, 13.903366], [8.510123, 3.721327, 17.497034], [-2.763322, 5.49315, 15.698708], [8.510123, 3.721327, 13.900381], [5.436554, 9.049453, 17.497034], [0.31, 0.17, 15.698708], [5.436554, 9.049453, 13.900381], [5.436554, 5.495853, 17.497034], [6.456644, 7.272652, 15.698708], [5.436554, 5.495853, 13.900381], [8.511435, 0.17, 17.494049], [3.387755, 5.500829, 15.698708], [8.511435, 0.17, 13.903366], [2.359046, 7.272653, 17.497034], [3.387755, 9.044476, 15.698708], [2.359046, 7.272653, 13.900381]]}, "relaxed": {"symbols": ["Se", "W", "Te", "Se", "W", "Te", "Se", "W", "Te", "Se", "W", "Te", "Se", "W", "Te", "Se", "W", "Te", "Se", "W", "Te", "Se", "W", "Te", "Se", "W", "Te", "Se", "W", "Te", "Se", "W", "Te", "Se", "W", "Te", "Se", "W", "Te", "Te", "Mo", "Te", "Te", "W", "Te", "Te", "W", "Te", "Te", "W", "Te", "Te", "Mo", "Te", "Te", "W", "Te", "Te", "W", "Te", "Te", "W", "Te", "Te", "Mo", "Te", "Te", "W", "Te", "Te", "W", "Te", "Te", "W", "Te"], "cell": [[12.302154, 0.0, 0.0], [-6.151076, 10.653978, 0.0], [0.0, 0.0, 24.764164]], "positions": [[-1.89195, 7.648439, 10.482759], [-3.785117, 8.194309, 8.861298], [-1.892388, 7.64888, 7.00151], [1.417691, 8.470358, 10.481866], [-0.473355, 9.014789, 8.861972], [1.419511, 8.468548, 7.001441], [4.727269, 9.289466, 10.473897], [2.83781, 9.834958, 8.860533], [4.73159, 9.288062, 7.000401], [0.476345, 5.190218, 10.479769], [-1.418187, 5.737398, 8.861609], [0.473353, 5.190549, 7.001284], [3.784524, 6.009829, 10.482263], [1.893003, 6.556847, 8.862095], [3.785632, 6.009958, 7.001654], [7.096073, 6.829469, 10.481122], [5.204447, 7.375742, 8.862114], [7.097625, 6.829476, 7.001452], [2.840839, 2.728245, 10.478133], [0.947692, 3.27816, 8.860319], [2.838909, 2.731947, 7.001181], [6.152083, 3.551997, 10.481771], [4.259188, 4.097704, 8.86274], [6.151164, 3.551371, 7.001347], [9.466617, 4.37325, 10.478764], [7.570716, 4.917259, 8.862589], [9.463208, 4.370649, 7.001295], [-4.260268, 10.103663, 10.474895], [-0.000292, -0.000796, 8.858112], [-4.258277, 10.107524, 7.000458], [5.204288, 0.272122, 10.481889], [3.311959, 0.818516, 8.861219], [5.20473, 0.273442, 7.001526], [8.516575, 1.096459, 10.476165], [6.623502, 1.639922, 8.861937], [8.516977, 1.092661, 7.000963], [-0.470937, 1.912121, 10.469836], [9.936661, 2.459315, 8.860116], [-0.473049, 1.912461, 7.0], [5.436685, 1.946901, 17.763566], [6.460505, 3.720998, 15.968827], [5.436405, 1.948131, 14.168152], [-0.714392, 9.046889, 17.76344], [6.453991, 0.169276, 15.966894], [-0.713715, 9.047227, 14.167123], [2.360245, 3.721296, 17.760097], [-2.762089, 9.052521, 15.967106], [2.359094, 3.724903, 14.17466], [2.358887, 0.169942, 17.763548], [3.388548, 1.942365, 15.968414], [2.361698, 0.174122, 14.173353], [-0.714647, 5.498344, 17.763289], [0.309919, 7.272986, 15.967318], [-0.718432, 5.499062, 14.17009], [-0.714324, 1.944415, 17.764164], [0.304358, 3.72275, 15.968664], [-0.716517, 1.944813, 14.178391], [-3.790581, 7.272732, 17.760017], [9.538201, 1.94969, 15.968868], [-3.789894, 7.273261, 14.172094], [8.510151, 3.72113, 17.763644], [-2.765543, 5.492557, 15.967133], [8.506003, 3.719354, 14.170795], [5.436868, 9.049646, 17.763805], [0.310929, 0.169962, 15.96985], [5.440826, 9.047594, 14.174637], [5.436476, 5.495691, 17.763201], [6.457099, 7.271719, 15.968309], [5.437465, 5.495095, 14.167733], [8.511243, 0.169961, 17.759879], [3.387214, 5.501293, 15.967598], [8.51141, 0.165775, 14.176303], [2.358863, 7.272756, 17.763518], [3.388505, 9.042701, 15.968146], [2.360083, 7.270813, 14.168522]]}}, "notes_on_the_results": {"warnings": ["One barrier is too near zero for this method to settle the type of alignment."]}, "run_times": ["r²SCAN+rVV10 relaxation of a free sheet in VASP, on 9×9 k-points (3 atoms): 325 s on 16 vCPUs (Intel Xeon).", "r²SCAN and HSE06 bands of a free sheet in VASP, on 18×18 k-points (3 atoms): 241 s on 16 vCPUs (Intel Xeon).", "r²SCAN bands of a free sheet with spin–orbit coupling in VASP, on 36×36 k-points (3 atoms): 333 s on 16 vCPUs (AMD EPYC).", "r²SCAN+rVV10 relaxation of a free sheet in VASP, on 5×5 k-points (12 atoms): 1,601 s on 16 vCPUs (AMD EPYC).", "r²SCAN and HSE06 bands of a free sheet in VASP, on 6×6 k-points (12 atoms): 385 s on 60 vCPUs (Intel Xeon).", "r²SCAN bands of a free sheet with spin–orbit coupling in VASP, on 6×6 k-points (12 atoms): 180 s on 60 vCPUs (Intel Xeon).", "r²SCAN+rVV10 search for the stack's spacing in VASP, on 2×2 k-points (75 atoms): 1,527 s on 60 vCPUs (AMD EPYC).", "r²SCAN+rVV10 relaxation of the stack in VASP, on 2×2 k-points (75 atoms): 1,259 s on 60 vCPUs (AMD EPYC).", "r²SCAN+rVV10 energy and dipole of the stack in VASP, on 2×2 k-points (75 atoms): 836 s on 60 vCPUs (AMD EPYC).", "r²SCAN+rVV10 energy and dipole of the stack's lower sheet in VASP, on 2×2 k-points (39 atoms): 2,213 s on 60 vCPUs (AMD EPYC).", "r²SCAN+rVV10 energy and dipole of the stack's upper sheet in VASP, on 2×2 k-points (36 atoms): 511 s on 60 vCPUs (AMD EPYC)."]}